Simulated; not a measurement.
{"formula": "BaYBr4", "space_group": "C2/c", "property": "plasma frequency and Fermi velocity", "method": {"name": "r²SCAN+rVV10", "program": "The DFT code and BoltzTraP2 26.3.1", "known_error": "In our tests on 28 metals, its plasma frequencies missed the measured ones by 13% in the median and were mostly too high, most of all in the magnets Fe and FeSn, at 1.7 and 2.6 times the measured."}, "caution": "Some of these results are doubtful; see the notes after them.", "structure": {"cell": {"a": 9.432, "b": 13.857, "c": 6.652, "beta": 120.41}, "sites": [["Ba", "4e", 0, 0.1362, 0.25], ["Y", "4e", 0, 0.4985, 0.25], ["Br", "8f", 0.112, 0.3298, 0.5837], ["Br", "8f", 0.2113, 0.0647, 0.7938]], "relaxed_in": "r²SCAN+rVV10", "starting_structure": "a calculated one from the Alexandria database"}, "values": {"plasma_frequency_eV": null, "rms_fermi_velocity_1e5_m_per_s": null, "resistivity_times_mean_free_path_1e-16_ohm_m2": null}, "ground_state": {"method": "r²SCAN+rVV10", "program": "dft", "energy_above_hull_meV_per_atom": 54, "magnetic_order": "none"}, "notes_on_the_results": {"notes": ["The sums over the Fermi surface are at 300 K, without spin–orbit coupling. The plasma frequency is Drude's, unscreened. All electrons are taken to have one mean free path λ, which isn't calculated. Correlations that make electrons heavier are left out. The figures below failed a check, so they are only a guide, and aren't given as values.", "The plasma frequency is 2.54 eV along c, 0.45 normal to the bc plane and 0.21 along b, with a root mean square of 1.50. The root-mean-square velocity is 6.39 × 10⁵ m/s. On their own k-mesh, these sums have 0.065 states per eV and atom at the Fermi level.", "The resistivity times λ is 55.6 × 10⁻¹⁶ Ω m² along c, 1100 normal to the bc plane and 4300 along b, with a harmonic mean of 157. A product of over 999 isn't given as a value, since it is only rough, and the k-mesh's noise can make it far too low.", "These figures aren't settled: between the two densest k-meshes that were used, the lowest, the middle and the highest plasma frequency differ by 0.01, 0.02 and 0.34 eV, and their root mean square by 13%.", "These figures fail our check of the slopes at some points, where the interpolated ones are about 11% too shallow.", "The remaining notes are on the crystal's structure and ground state.", "The ground state's bands, in r²SCAN+rVV10, touch or overlap only slightly, and that functional can close a real gap."]}, "run_times": {"this_property": ["r²SCAN+rVV10 single point with band energies, 15 runs (12 atoms, 120 k-points): from 10 s (bands at 72 k-points) to 1.7 min (bands at 2,338 k-points) on 16 vCPUs, summing to 10 min.", "BoltzTraP2, band interpolation and Boltzmann transport, 4 runs (12 atoms, 4 bands): from 2 s (72 irreducible k-points) to 6 s (1,177 irreducible k-points) on 4 vCPUs (Intel Xeon), summing to 13 s.", "BoltzTraP2, band interpolation and Boltzmann transport, 2 runs (12 atoms, 4 bands): 20 s (3,283 irreducible k-points) and 3.9 min (9,353 irreducible k-points) on 32 vCPUs.", "Together these used 5.0 vCPU-hours."]}}